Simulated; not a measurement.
{"formula": "PuO2(SeO3)", "space_group": "P2_1/m", "property": "magnetic ordering temperature, exchange couplings and magnons", "method": {"name": "r²SCAN+rVV10 fit to collinear orders' energies, with a classical Monte Carlo", "program": "The DFT code and UppASD 6.0.2", "known_error": "Our tests had too few crystals with such spins to give its error."}, "notes": ["These values belong to the calculated collinear order, which may well not be the real one, and another order would have others.", "The couplings are from the energies of collinear orders, with the relaxed crystal held. 17 runs were made, in cells of up to 28 atoms. The k-meshes have 24 to 48 points.", "The Curie–Weiss temperature is much rougher than an ordering temperature, and can have the wrong sign where couplings compete.", "With the same couplings, quantum spins S would have mean-field and Curie–Weiss temperatures (S + 1)/S times as large as these classical ones.", "The remaining notes are on the crystal's structure and ground state.", "A partly filled 5f shell has several states in r²SCAN, and a calculation can end in one that is up to 0.1 eV per atom above the lowest, with another gap and another ranking of the magnetic orders.", "r²SCAN puts the filled 5f levels of plutonium too high and the empty ones too low, so the real gap may be much wider than r²SCAN's, as it was by 1.5 to 2 eV in our tests of three dioxides.", "r²SCAN+rVV10 can choose the wrong magnetic order, or give one to a crystal that really has none."], "caution": "The crystal's structure or ground state is in some doubt; see the notes after the results.", "values": {"curie_temperature_K": null}, "structure": {"cell": {"a": 4.245, "b": 9.157, "c": 5.276, "beta": 88.74}, "sites": [["Pu", "2a", 0, 0, 0], ["Se", "2e", 0.4277, 0.25, 0.6755], ["O", "2e", 1.0427, 0.25, 0.7809], ["O", "4f", -0.0193, 0.0943, 0.2862], ["O", "4f", 0.517, 0.1028, 0.8597]], "relaxed_in": "r²SCAN+rVV10", "starting_structure": "a guess, made by putting other elements into another crystal's structure, and relaxing or resizing it with learned potentials"}, "ground_state": {"method": "r²SCAN+rVV10", "program": "dft", "energy_above_hull_meV_per_atom": 0, "magnetic_order": "ferromagnetic", "kind_of_order_is_decided_in_this_method": false}, "notes_on_the_results": {"notes": ["Because of the f moments of Pu, none of the figures below is given as a value.", "They are fitted to E = −Σ J e·e over pairs of unit vectors, so a positive J favours parallel spins. There are 7 couplings, out to 8.1 Å, which take in those of longer bonds. The fit has no separate term for one bond within that reach, at 6.84 Å, so its coupling is either missing or taken in by others. The fit misses the energies by 0.00 meV per spin, where those energies span 1.4 meV per spin. The spins are Pu 2.0 μB, by the orders' net moments. Spin–orbit coupling is left out, and the functional describes the f moments of Pu badly, so what follows may be far from the truth.", "The chief couplings in meV, each with the first atom's number of such neighbours: Pu–Pu +0.58 (2 at 4.25 Å), +0.03 (2 at 4.58 Å), −0.05 (2 at 5.28 Å), −0.01 (4 at 6.24 Å), +0.03 (2 at 6.70 Å), +0.02 (4 at 6.99 Å), +0.02 (4 at 8.11 Å).", "All of one atom's couplings add up to: Pu +1.31 meV.", "In the model this order is stable against every small turn, so no spiral, canting or other order lies lower.", "In a classical Monte Carlo (UppASD) it orders at 2.1 K, against 5.1 K in mean field. The Curie–Weiss temperature is +5.1 K for these classical spins.", "Magnons, by UppASD's linear spin-wave theory without anisotropy: their band is 2.7 meV wide, and the stiffness D of ħω = Dq² is 2.9 meV Å², the geometric mean of three principal values that run from 1.1 to 12. That is an exchange stiffness A of 0.02 pJ/m.", "The remaining notes are on the crystal's structure and ground state.", "The ground state's moments on plutonium are the spins alone, without the orbital moments that spin–orbit coupling brings. The real moments on plutonium, and their order, may be quite different, or they may vanish.", "The magnetic order is undecided, since the lowest states are too close to rank with confidence.", "The gap depends on the order: in r²SCAN+rVV10 and on the same k-points, another state, with opposed spins and no net moment, has a gap that is 0.09 eV wider."]}, "run_times": {"this_property": ["r²SCAN+rVV10 single point, 16 runs (spin-polarised): from 85 s to 4.7 min (both of those: 28 atoms, 24 k-points) on 16 vCPUs, summing to 50 min.", "r²SCAN+rVV10 single point (14 atoms, 48 k-points, spin-polarised): 4.0 min on 4 vCPUs (Intel Xeon).", "UppASD, classical Heisenberg Monte Carlo temperature scan with the model's ground state and spin waves (2 spins and 20 couplings per cell, supercells of some thousands of spins): 22 s on 16 vCPUs (AMD EPYC).", "Together these used 14 vCPU-hours."]}}